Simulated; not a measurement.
{"formula": "Ca2Ir3O8", "space_group": "R-3m", "property": "surface energy and work function", "of": {"face": "(1 0 -1 1)", "terminations": ["Ca, with 2 O at 0.15 Å beneath it as cut", "O, with O at 0.22 Å and 2 Ir at 0.54 Å beneath it as cut"]}, "method": {"name": "r²SCAN on a slab", "program": "dft", "known_error": "In our r²SCAN tests on four faces of Fe and Ni, work functions were 0.25 to 1.0 eV too low, and Fe's mean surface energy matched measurement; other magnets' are untested."}, "notes": ["The slab was started in the crystal's magnetic order, and no other was tried at the face.", "The surface stress is rough: in our test on one face of a metal, it went from 0.8 to 1.9 N/m with the mesh and the thickness.", "The cut breaks 9.0 Ir–O (2.00 to 2.03 Å) and 6.0 Ca–O (2.31 to 2.40 Å) bonds per nm², for the two new faces together.", "The slab's two sides differ, so its energy and stress are their means, and any pair of numbers is in the order of the terminations.", "The slab is bare and stoichiometric. A learned potential (PET-OMat) chose its cut and starting positions, from which r²SCAN relaxed it, with its middle held. A reconstruction may have been missed, and no other thickness was tried.", "The values leave out spin–orbit coupling.", "The remaining notes are on the crystal's structure and ground state.", "Without a U, r²SCAN can turn an insulating oxide or halide with moments into a metal.", "r²SCAN can give a metal moments that are too large, or that the real one lacks, and can choose the wrong order."], "caution": "The crystal's structure or ground state is in some doubt; see the notes after the results.", "values": {"mean_surface_energy_J_per_m2": 1.43, "work_function_eV": [3.61, 5.29], "mean_tensile_surface_stress_averaged_over_directions_N_per_m": 0.7, "outer_atoms_move_out_from_slab_middle_A": [{"Ca": -0.21}, {"O": 0.06}]}, "structure": {"cell": {"a": 6.268, "c": 14.942}, "sites": [["Ca", "6c", 0, 0, 0.354], ["Ir", "9d", 0.5, 0, 0.5], ["O", "6c", 0, 0, 0.1054], ["O", "18h", 0.1488, 0.8512, 0.235]], "relaxed_in": "r²SCAN", "starting_structure": "a calculated one, made by putting other elements into a structure from the Materials Project or the Crystallography Open Database and relaxing it with the learned potential PET-OMat", "slab": {"atoms": 26, "thickness_A": 10.2, "surface_cell": {"a": 6.16, "b": 6.16, "gamma": 118.8}}}, "ground_state": {"method": "r²SCAN", "program": "dft", "energy_above_hull_meV_per_atom": 56, "magnetic_order": "ferromagnetic", "kind_of_order_is_decided_in_this_method": false}, "notes_on_the_results": {"notes": ["The remaining notes are on the crystal's structure and ground state.", "The magnetic order is undecided, since a rougher run with opposed spins, which are slight within the atomic spheres, ended near or below parallel spins and wasn't followed up.", "Spin–orbit coupling takes the ground state's density of states at the Fermi level from 0.23 to 0.43 per eV per atom."]}, "run_times": {"this_property": ["The learned potential PET-OMat, first guess at the structure, which DFT may not use (13 atoms): 14 s on 4 vCPUs (AMD EPYC).", "The learned potential PET-OMat, screening and relaxations of candidate slabs, 3 runs (at most 96 atoms): from 2.8 min (1 face) to 9.4 min (13 faces) on 16 vCPUs (AMD EPYC), summing to 15 min.", "r²SCAN relaxation in a fixed cell (39 atoms, 36 k-points, spin-polarised, cell with vacuum, 6 steps): 47 s on 16 vCPUs (Intel Xeon).", "r²SCAN single point (39 atoms, 81 k-points, spin-polarised, cell with vacuum): 4 s on one H100 GPU.", "r²SCAN single point (13 atoms, 1,134 k-points, spin-polarised): 42 s on 16 vCPUs (Intel Xeon).", "r²SCAN relaxation in a fixed cell, 3 runs (spin-polarised, cell with vacuum): from 45 s (26 atoms, 36 k-points, 6 steps) to 9.2 min (78 atoms, 25 k-points, 7 steps) on 16 vCPUs, summing to 15 min.", "r²SCAN single point, 3 runs (spin-polarised): from 2.7 min (13 atoms, 1,053 k-points) to 20 min (26 atoms, 81 k-points, cell with vacuum) on 4 vCPUs, summing to 26 min.", "r²SCAN single point, 3 runs (spin-polarised): from 3.6 min (26 atoms, 735 k-points) to 11 min (78 atoms, 49 k-points, cell with vacuum) on 16 vCPUs (Intel Xeon), summing to 19 min.", "Together these used 15 vCPU-hours and 4 s of an H100.", "These runs were for 4 cuts of its faces together."]}}